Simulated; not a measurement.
{"formula": "Co2Zn11", "space_group": "I-43m", "property": "electric field gradients and quadrupole couplings", "method": {"name": "r²SCAN", "program": "dft", "known_error": "In our tests on 74 crystals, none a known magnet or with a U, 83 quadrupole couplings lay typically 10% from the measured ones, but small ones can be far off, and in four salts with nearly degenerate d orbitals Fe's Mössbauer splittings were mostly 1.6 to 3 times too large."}, "notes": ["The gradients are for atoms at rest. Vzz is the tensor's principal value of largest size. A coupling is the size of eQVzz/h, for the isotope's tabulated quadrupole moment Q (Stone, IAEA, INDC(NDS)-0833, 2021). A site's number counts its element's sites in the structure's order.", "The gradients are those of the magnetic state, whose order, uneven filling of the orbitals or slight distortion can give a site a gradient or an asymmetry that the structure's symmetry forbids. Where it makes a site's atoms differ, the largest is given. An NQR line leaves out the hyperfine field of that order, which would split it.", "The remaining notes are on the crystal's structure and ground state.", "r²SCAN can give a metal moments that are too large, or that the real one lacks, and can choose the wrong order."], "caution": "Some of these results are doubtful; see the notes after them.", "values": {"sites": {"Co": {"Vzz_1e21_V_per_m2": -4.22, "asymmetry": 0.0, "Vzz_axis": "along ⟨111⟩", "isotope": "59Co", "quadrupole_coupling_size_MHz": 42.8, "highest_NQR_line_MHz": 9.18}, "Zn1": {"Vzz_1e21_V_per_m2": 4.27, "asymmetry": 0.0, "isotope": "67Zn", "quadrupole_coupling_size_MHz": 12.6, "highest_NQR_line_MHz": 3.78}, "Zn2": {"Vzz_1e21_V_per_m2": 5.91, "asymmetry": 0.07, "isotope": "67Zn", "quadrupole_coupling_size_MHz": 17.4, "highest_NQR_line_MHz": 5.22}, "Zn3": {"Vzz_1e21_V_per_m2": -7.53, "asymmetry": 0.26, "isotope": "67Zn", "quadrupole_coupling_size_MHz": 22.2, "highest_NQR_line_MHz": 6.58}}}, "structure": {"cell": {"a": 8.837}, "sites": [["Co", "8c", 0.1727, 0.1727, 0.1727], ["Zn", "8c", 0.3964, 0.3964, 0.3964], ["Zn", "12e", 0.3552, 0, 0], ["Zn", "24g", 0.1949, 0.1949, 0.4524]], "relaxed_in": "r²SCAN", "starting_structure": "a measured one from the Crystallography Open Database"}, "ground_state": {"method": "r²SCAN", "program": "dft", "energy_above_hull_meV_per_atom": 0, "magnetic_order": "ferromagnetic"}, "notes_on_the_results": {"notes": ["At Co, a coarser mesh of k-points changes the gradient by 6%.", "Among the atoms of Co, Vzz lies along 4 different directions.", "By Löwdin's projections, Co's d orbitals hold 8.23 electrons, and dxy + dx²−y² − (dxz + dyz)/2 − dz² is −0.16, with z along the axis of Vzz. These counts move charge from anions to cations, so they compare only between sites with like neighbours, and to about 0.03 electron. A positive imbalance makes Vzz more positive, but uneven p orbitals, which aren't counted, often outweigh it.", "At Zn1, Zn2 and Zn3, a coarser mesh of k-points may change the gradient by up to a quarter, or by 0.04 × 10²¹ V/m² where it is small."]}, "run_times": {"this_property": ["r²SCAN single point with electric field gradients, 2 runs (26 atoms, spin-polarised): 71 s (7×7×7 k-mesh) and 90 s (6×6×6 k-mesh) on 16 vCPUs (AMD EPYC).", "r²SCAN single point (26 atoms, 256 k-points, spin-polarised): 90 s on 16 vCPUs (AMD EPYC).", "Together these used 67 vCPU-minutes."]}}